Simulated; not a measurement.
{"formula": "NiPdZn6", "space_group": "P4/mmm", "property": "Bader charges", "method": {"name": "r²SCAN, with Bader's analysis of the density", "program": "our DFT code", "known_error": "In our tests on over 100 crystals, our DFT code's and VASP's mean charges of an element differed by 0.01 e in the median, and by about 0.3 e at most, in perchlorates, where our DFT code's match a calculation with all the electrons."}, "notes": ["Sites are numbered by element in the order of the structure's list, and are given only where an element's atoms differ by 0.05 e or more.", "A Bader charge is not an oxidation state: in a salt it's usually smaller, and in an alloy it also counts how the atoms share the space.", "Our own script averages the atoms' charges, and gives any maximum of the density on a bond between two like atoms of a non-metal or metalloid to those atoms.", "Electrons between the atoms, as in an electride, count as an atom's unless the density has a maximum there."], "values": {"mean_charges_e": {"Ni": -0.3, "Pd": -0.64, "Zn": 0.16}, "charges_of_unlike_sites_e": {"Zn1": 0.08, "Zn2": 0.24, "Zn3": 0.15}, "mean_basin_volumes_Å3": {"Ni": 13.1, "Pd": 17.4, "Zn": 12.5}}, "structure": {"cell": {"a": 3.761, "c": 7.478}, "sites": [["Ni", "1a", 0, 0, 0], ["Pd", "1b", 0, 0, 0.5], ["Zn", "1c", 0.5, 0.5, 0], ["Zn", "1d", 0.5, 0.5, 0.5], ["Zn", "4i", 0, 0.5, 0.2392]], "relaxed_in": "r²SCAN", "starting_structure": "a calculated one from the Alexandria database"}, "ground_state": {"method": "r²SCAN", "program": "our DFT code", "energy_above_hull_meV_per_atom": 35, "magnetic_order": "none"}, "run_times": {"this_property": ["Our DFT code, r²SCAN single point with Bader charges (8 atoms, 800 k-points): 27 s on 4 vCPUs (AMD EPYC)."]}}